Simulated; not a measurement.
{"formula": "CrFe6Al5", "space_group": "Cmmm", "property": "plasma frequency and Fermi velocity", "method": {"name": "r²SCAN", "program": "The DFT code and BoltzTraP2 26.3.1", "known_error": "In our tests on 28 metals, its plasma frequencies missed the measured ones by 13% in the median and were mostly too high, most of all in the magnets Fe and FeSn, at 1.7 and 2.6 times the measured."}, "notes": ["BoltzTraP2 interpolated the bands from 333 irreducible k-points. The sums over the Fermi surface are at 300 K, without spin–orbit coupling. The plasma frequency is Drude's, unscreened. All electrons are taken to have one mean free path λ, which isn't calculated. Correlations that make electrons heavier are left out.", "These are the figures of the magnetic order that is given, and can change much with that order.", "The remaining notes are on the crystal's structure and ground state.", "r²SCAN puts the magnetic metals Cr, Fe and Co too low in energy beside many of their compounds, so one that has been made can seem unstable, most of all where that element is among its competing phases.", "r²SCAN can give a metal moments that are too large, or that the real one lacks, and can choose the wrong order."], "values": {"plasma_frequency_eV": 2.39, "rms_fermi_velocity_1e5_m_per_s": 2.26, "resistivity_times_mean_free_path_1e-16_ohm_m2": 20.7, "lowest_plasma_frequency_eV": 1.19, "highest_plasma_frequency_eV": 3.13, "resistivity_times_mean_free_path_along_best_axis_1e-16_ohm_m2": 13.0, "resistivity_times_mean_free_path_along_worst_axis_1e-16_ohm_m2": 68.1}, "structure": {"cell": {"a": 4.207, "b": 12.78, "c": 5.562}, "sites": [["Cr", "2a", 0, 0, 0], ["Fe", "4l", 0, 0.5, 0.2567], ["Fe", "8n", 0, 0.1665, 0.2461], ["Al", "2d", 0, 0, 0.5], ["Al", "4i", 0, 0.3375, 0], ["Al", "4j", 0, 0.3309, 0.5]], "relaxed_in": "r²SCAN", "starting_structure": "a calculated one from the Alexandria database"}, "ground_state": {"method": "r²SCAN", "program": "dft", "energy_above_hull_meV_per_atom": 126, "magnetic_order": "antiferromagnetic"}, "notes_on_the_results": {"notes": ["The plasma frequency is 3.13 eV along c, 2.44 along a and 1.19 along b, with a root mean square of 2.39. On their own k-mesh, these sums have 0.53 states per eV and atom at the Fermi level.", "The resistivity times λ is 13.0 × 10⁻¹⁶ Ω m² along c, 18.8 along a and 68.1 along b, with a harmonic mean of 20.7."]}, "run_times": {"this_property": ["r²SCAN single point with band energies, 6 runs (24 atoms, 288 k-points, spin-polarised): from 52 s (bands at 56 k-points) to 2.0 min (bands at 320 k-points) on 16 vCPUs (AMD EPYC), summing to 8.1 min.", "BoltzTraP2, band interpolation and Boltzmann transport, 3 runs (24 atoms): from 6 s (28 bands, 56 irreducible k-points) to 7 s (30 bands, 333 irreducible k-points) on 4 vCPUs (AMD EPYC), summing to 19 s.", "Together these used 2.2 vCPU-hours."]}}